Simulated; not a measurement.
{"fragment": "RuH(PF3)4", "formula": "RuP4HF12", "face": "Ru(0001)", "about": "Part of a network of reactions for the thermal atomic layer deposition of Ru on itself. The slab was cut from the crystal at rev-vdW-DF2's lattice (a = 2.711, c = 4.276 Å), and is 6.4 Å thick, with its lowest 50% of atoms held. In rev-vdW-DF2's tests of this slab with Cl, CO and an adatom, a finer k-mesh than the energies' moved an energy of adsorption by up to 0.01 eV (0.5%), a wider cell (where the site was the same) by 0.01 eV (0.6%), and more held layers by 0.07 eV (3.3%), where the percentages are of those energies' mean size.", "method": "Plane-wave PAW DFT. rev-vdW-DF2 made the structures and vibrations, from starts that learned potentials proposed, and r²SCAN+rVV10, optB88-vdW and RPBE are single points on those structures. optB88-vdW is close kin to rev-vdW-DF2, so their agreement shows little, and RPBE has no dispersion, so it binds large fragments too weakly. A star marks what is adsorbed. Each fragment is alone in its cell on a clean face, where a film that grows is crowded and rough. Energies are electronic, with no zero-point energy unless they say so. The slab is Ru100, with its lowest 50 atoms held, in a cell of 1.59 nm² by 25 Å, with a dipole correction. Its k-mesh is 2×2 shifted for structures and 3×3 shifted for energies, which are extrapolated from a Gaussian smearing of 0.2 eV. Each energy had a search for lower electronic states. rev-vdW-DF2's also tested for a magnet, and the other methods have spin only where it found one. Free molecules and solids were relaxed in rev-vdW-DF2 too, in cells and meshes of their own, and each method has one cutoff for them and the slab. Atoms count as bonded within 1.22 times the sum of their covalent radii plus 0.1 Å, and hollows of different stacking aren't told apart. Wavenumbers are with the slab held still, so by the reduced mass the stretch of a bond to one of its atoms is too low, by up to about half where that atom is much the lighter.", "search": "The learned potential PET-MAD relaxed 112 starts, which were made by docking it at random sites. It then tried 96 changes to the lowest. Another learned potential relaxed 144 more starts. DFT relaxed 3 of the proposed structures. Its state came from none of those searches' starts, but from a second search or a saddle's descent.", "known_errors": ["Against 9 binding energies of H, O and small molecules on Ru, Rh and Ir, derived from measurements, the mean absolute error was 0.33 eV (29% of the mean size) in rev-vdW-DF2, 0.49 (43%) in r²SCAN+rVV10, 0.33 (29%) in optB88-vdW and 0.29 (25%) in RPBE. In rev-vdW-DF2, all of them were too strong. RPBE's error is mostly that of NH₃ and two alkanes, which it binds too weakly or not at all. In rev-vdW-DF2, 7 differences between them of over 0.2 eV (0.61 on average) were 25% off, and 100% had the right sign. So rev-vdW-DF2 missed our pass mark (0.2 eV and 25%, with differences under 50% off and 85% right in sign). Trends between faces are barely tested. No measured case had a halogen, a precursor or a large ligand, or was on Mo or a compound.", "In all 26 whole reactions that were checked against tabulated enthalpies (of metal halides, carbonyls and RuO₄), all four methods put the way from the gaseous precursor to the film too far uphill, by a mean 1.6 to 1.9 eV a molecule (47% to 57% of the mean size). Their spread doesn't show this error, and how it's shared among the steps is unknown.", "A random 75 early fragments were searched again, about three times as hard and from another seed. In rev-vdW-DF2 that found a state over 0.1 eV lower (3% of a mean formation energy) in 6 of them, by at most 0.8 eV. The larger ones among them had had about 50 to 65 starts on PET-MAD, where later ones have 112."], "first_starts_that_became_something_else_on_PET-MAD": {"RuH(PF2)(PF3)3* + F*": 22, "RuH(PF2)2(PF3)2* + 2 F*": 16, "RuH(PF3)3* + PF3*": 15, "RuH(PF2)(PF3)2* + PF3* + F*": 7, "others": 36}, "formation_energy_eV": {"reaction": "Ru(solid) + 12 HF(g) + 4 PH3(g) → RuH(PF3)4* + 11.5 H2(g)", "rev-vdW-DF2": -9.84, "r²SCAN+rVV10": -11.61, "optB88-vdW": -10.38, "RPBE": -5.32, "range": "6.29 eV, 68% of their mean size (1.77 eV without RPBE)", "signs": "agree"}, "in_rev-vdW-DF2": {"bonded": "Ru to 3 Ru; F to 1 Ru (×2); P to 1 Ru (×2); H to 3 Ru", "bonds_to_the_slab_Å": {"Ru1–Ru(s)": [2.76, 2.77, 2.77], "F6–Ru(s)": [2.15], "P7–Ru(s)": [2.34], "P15–Ru(s)": [2.33], "F17–Ru(s)": [2.15], "H18–Ru(s)": [1.89, 1.89, 1.98]}, "own_bonds_Å": {"Ru1–P3": 2.19, "F2–P3": 1.58, "P3–F4": 1.59, "P3–F5": 1.59, "Ru1–P7": 2.41, "F6–P7": 1.79, "P7–F8": 1.6, "P7–F9": 1.6, "Ru1–P11": 2.25, "F10–P11": 1.57, "P11–F12": 1.57, "P11–F13": 1.57, "Ru1–P15": 2.41, "F14–P15": 1.6, "P15–F16": 1.6, "P15–F17": 1.79}, "bader_charge_e": -0.93, "bader_charges_e": {"Ru1": -0.0, "F2": -0.79, "P3": 2.35, "F4": -0.81, "F5": -0.81, "F6": -0.73, "P7": 1.95, "F8": -0.79, "F9": -0.79, "F10": -0.78, "P11": 2.45, "F12": -0.78, "F13": -0.78, "F14": -0.79, "P15": 1.95, "F16": -0.79, "F17": -0.73}, "work_function_eV": {"clean": 5.29, "with_it": 5.66}, "d_band_centre_of_the_bonded_atoms_when_clean_eV": -1.46, "largest_move_of_a_slab_atom_Å": 0.26, "wavenumbers_cm-1": "26 38 53 61 62 72 76 83 90 95 96 106 127 161 164 181 182 184 190 195 200 202 226 245 248 268 297 328 329 350 361 369 373 374 376 382 391 485 495 510 517 732 736 750 769 772 780 789 795 847 852 862 911 943", "poses_and_their_eV_above_it_on_the_structures_mesh": [["Ru to 3 Ru; F to 1 Ru (×2); P to 1 Ru (×2); H to 3 Ru", 0.0], ["Ru to 3 Ru; P to 1 Ru (×2); F to 1 Ru (×2); H to 3 Ru", 0.09]], "structure_Å": "Ru1 0.00 0.00 2.37; F2 -1.93 -1.12 4.73; P3 -1.77 -1.02 3.16; F4 -3.24 -0.49 2.88; F5 -2.04 -2.56 2.88; F6 -1.16 4.02 2.11; P7 -0.62 2.33 2.38; F8 0.42 2.98 3.41; F9 -1.95 2.22 3.26; F10 2.01 1.16 4.75; P11 0.67 0.39 4.48; F12 -0.27 1.20 5.43; F13 0.91 -0.84 5.43; F14 0.94 -2.80 3.25; P15 1.71 -1.70 2.38; F16 2.79 -1.13 3.41; F17 2.90 -3.01 2.12; H18 1.48 0.86 1.13; Ru(s) 1.57 -0.80 0.23; Ru(s) 0.08 1.75 0.22; Ru(s) -1.25 -0.72 0.02; Ru(s) -1.22 4.05 -0.03; Ru(s) 2.90 -3.08 -0.03; Ru(s) 2.90 1.67 0.02"}, "doubts": ["Some of these results are doubtful; see the notes after them."], "notes_on_the_results": {"doubts": ["In DFT 1 of its 3 starts didn't stay whole, and the lowest of those became RuH(PF2)2(PF3)2* + 2 F*, so this minimum may be a high and short-lived one, whose energy is no guide to how strongly the face binds it."]}, "run_times": ["a search for a fragment's poses with the learned potential PET-MAD (118 atoms): 2,749 s on 16 vCPUs (AMD EPYC).", "relaxations with a learned potential, and not DFT (118 atoms): 47 s on one shared H100.", "rev-vdW-DF2 relaxation of a slab, 4 runs (100 to 118 atoms): 82 to 1,224 s each on 16 vCPUs (AMD EPYC, Intel Xeon).", "rev-vdW-DF2 single point on a slab, with a search for lower electronic states, 3 runs (100 to 118 atoms): 47 to 893 s each on 16 vCPUs (AMD EPYC).", "r²SCAN+rVV10 single point on a slab, with a search for lower electronic states, 2 runs (100 to 118 atoms): 266 to 802 s each on 16 vCPUs (AMD EPYC, Intel Xeon).", "optB88-vdW single point on a slab, with a search for lower electronic states, 2 runs (100 to 118 atoms): 78 to 96 s each on 16 vCPUs (AMD EPYC).", "RPBE single point on a slab, with a search for lower electronic states, 2 runs (100 to 118 atoms): 54 to 389 s each on 16 vCPUs (AMD EPYC).", "rev-vdW-DF2 force constants of an adsorbate by finite differences in the DFT code, 3 runs (118 atoms): 2,072 to 3,061 s each on 16 vCPUs (Intel Xeon)."]}